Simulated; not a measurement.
{"formula": "ScHf2Pd9", "space_group": "P4/mmm", "property": "Bader charges", "method": {"name": "r²SCAN, with Bader's analysis of the density", "program": "our DFT code", "known_error": "In our tests on over 100 crystals, our DFT code's and VASP's mean charges of an element differed by 0.01 e in the median, and by about 0.3 e at most, in perchlorates, where our DFT code's match a calculation with all the electrons."}, "notes": ["A Bader charge is not an oxidation state: in a salt it's usually smaller, and in an alloy it also counts how the atoms share the space.", "Our own script averages the atoms' charges, and gives any maximum of the density on a bond between two like atoms of a non-metal or metalloid to those atoms.", "Electrons between the atoms, as in an electride, count as an atom's unless the density has a maximum there.", "The values leave out spin–orbit coupling."], "values": {"mean_charges_e": {"Sc": 1.66, "Hf": 1.84, "Pd": -0.59}, "mean_basin_volumes_Å3": {"Sc": 10.0, "Hf": 12.4, "Pd": 17.1}}, "structure": {"cell": {"a": 3.977, "c": 11.935}, "sites": [["Sc", "1a", 0, 0, 0], ["Hf", "2g", 0, 0, 0.3306], ["Pd", "1c", 0.5, 0.5, 0], ["Pd", "2e", 0, 0.5, 0.5], ["Pd", "2h", 0.5, 0.5, 0.3346], ["Pd", "4i", 0, 0.5, 0.1685]], "relaxed_in": "r²SCAN", "starting_structure": "a calculated one from the Alexandria database"}, "ground_state": {"method": "r²SCAN", "program": "our DFT code", "energy_above_hull_meV_per_atom": 0, "magnetic_order": "none"}, "run_times": {"this_property": ["Our DFT code, r²SCAN single point with Bader charges (12 atoms, 486 k-points): 37 s on 4 vCPUs (AMD EPYC)."]}}